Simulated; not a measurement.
{"formula": "La2Rh3AuGe4", "space_group": "P-4m2", "property": "orbital make-up of the electronic states", "method": {"name": "r²SCAN, with Löwdin's projections of the states", "program": "our DFT code", "known_error": "In our tests on 61 crystals, our DFT code and VASP agreed within 0.05 eV on a centre and 1 point on a share nine times in ten, but another choice of orbitals often changes a share by 10 to 60% of itself, and typically moves a centre by 0.1 eV, or by 0.3 for an early metal's d and 0.7 for a metal's p."}, "notes": ["Our DFT code projects the states on free atoms' orbitals, made orthogonal by Löwdin's method, and our own script averages over energy, so counts and shares are approximate.", "A shell's centre is the mean energy of the middle 80% of its filled states, over all its element's atoms, and its marks are the means around their 10% and 90% points. Its count includes its share of the bonds, so a formally empty shell has one too.", "Energies are from the Fermi level, and states are counted down to −12 eV, or −17 for La 5d, Ge 4s and Ge 4p. A shell may have gaps between its marks, so its centre is a mean and needn't be a level. Weight in a distant band can pull a mark far out, and the centre too.", "Densities of states are of both spins, and are converged to about 5%, except beside narrow peaks and in dips. Those at the Fermi level are averaged over about 0.1 eV, so beside a steep edge they take in its tail.", "The rest of the states lies in shells that aren't named, such as most elements' outer s, or in no orbital, as between the atoms. Most metals' empty p shells aren't projected on, so their neighbours' counts and shares take in part of that weight.", "The d shell of La is wide enough to take in part of the neighbours' states, so its weight in the filled states and at the Fermi level can be too high.", "The f shell of La is empty in the free atom, so its count is mixed in from other states, and its weight in the filled states and at the Fermi level depends much on the projection.", "These states are calculated without spin–orbit coupling, which would split Au 5d."], "structure": {"cell": {"a": 4.36, "c": 10.093}, "sites": [["La", "2g", 0, 0.5, 0.2592], ["Rh", "1a", 0, 0, 0], ["Rh", "2g", 0, 0.5, 0.6204], ["Au", "1b", 0.5, 0.5, 0], ["Ge", "1c", 0.5, 0.5, 0.5], ["Ge", "1d", 0, 0, 0.5], ["Ge", "2g", 0, 0.5, 0.8624]], "relaxed_in": "r²SCAN", "starting_structure": "a calculated one from the Alexandria database"}, "values": {"filled_shells": {"La 5d": {"electrons_per_atom": 2.1, "centre_eV": -2.59, "lower_mark_eV": -8.1, "upper_mark_eV": -0.3}, "La 4f": {"electrons_per_atom": 0.2, "centre_eV": -1.84, "lower_mark_eV": -5.4, "upper_mark_eV": -0.2}, "Rh 4d": {"electrons_per_atom": 8.4, "centre_eV": -2.54, "lower_mark_eV": -4.5, "upper_mark_eV": -0.9}, "Au 5d": {"electrons_per_atom": 9.5, "centre_eV": -5.37, "lower_mark_eV": -6.3, "upper_mark_eV": -3.4}, "Ge 4s": {"electrons_per_atom": 1.4, "centre_eV": -8.98, "lower_mark_eV": -10.3, "upper_mark_eV": -3.9}, "Ge 4p": {"electrons_per_atom": 2.8, "centre_eV": -3.28, "lower_mark_eV": -6.3, "upper_mark_eV": -0.5}}, "states_at_the_fermi_level_per_eV_per_atom": 0.6, "mean_states_per_eV_per_atom_in_ranges_from_the_fermi_level": {"−1.5 to 0 eV": 0.65, "−0.3 to 0 eV": 0.74, "0 to 0.3 eV": 0.53, "0 to 1.5 eV": 0.42}, "shares_at_the_fermi_level_percent": {"Rh 4d": 33, "Ge 4p": 29, "La 5d": 24, "Au 5d": 3, "La 4f": 3, "Ge 4s": 2, "the rest": 6}, "states_at_the_fermi_level_per_eV_per_atom_of_its_element": {"La 5d": 0.71, "La 4f": 0.077, "Rh 4d": 0.65, "Au 5d": 0.18, "Ge 4s": 0.032, "Ge 4p": 0.44}}, "ground_state": {"method": "r²SCAN", "program": "our DFT code", "energy_above_hull_meV_per_atom": 57, "magnetic_order": "none"}, "notes_on_the_results": {"notes": ["Within 1.5 eV of the Fermi level the density of states, per eV and atom and averaged over about 0.1 eV, is highest (0.90) at −0.30 eV. Within 1.5 eV of the Fermi level it is lowest (0.31) at +0.85 eV."]}, "run_times": {"this_property": ["Our DFT code, r²SCAN single point with density of states (10 atoms, 256 k-points, 1,575-point k-mesh for the density of states): 39 s on 16 vCPUs (Intel Xeon)."]}}